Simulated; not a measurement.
{"material": "amorphous Zr₄₉Si₃₅Hf₁₆ oxide", "nominal_atomic_percent": {"Hf": 5.33, "O": 66.67, "Si": 11.67, "Zr": 16.33}, "how_its_cells_were_made": "The learned potential PET-MAD-S 1.6 cooled 6 melts of about 100 atoms (starting temperature 3900 to 4300 K) at 86 to 95 K/ps, with its pressure corrected to DFT's, to 45% of their starting temperature, and then to 300 K in a few ps. VASP, in r²SCAN+rVV10 without spin, then relaxed each glass's atoms and volume at 0 K. Springs kept the hot anions from pairing. So fast a quench leaves more disorder than a real glass has, and the composition may really crystallise or unmix.", "cell": "Number 4 of 6. One cell's values scatter about the glass's.", "atoms_in_the_cell": {"Hf": 5, "O": 66, "Si": 12, "Zr": 16}, "structure": {"method": "A learned potential's quench, last relaxed in r²SCAN+rVV10 by our DFT code.", "cubic_cell_side_angstrom": 11.037, "positions_angstrom": {"Hf": [[11.03, 10.48, 2.21], [5.44, 9.7, 4.59], [4.25, 10.8, 7.48], [5.39, 2.29, 5.73], [2.05, 5.18, 3.67]], "O": [[8.17, 2.71, 1.65], [3.73, 10.36, 3.35], [0.0, 1.42, 2.96], [7.4, 0.41, 1.02], [7.32, 8.99, 4.56], [3.4, 9.31, 5.97], [10.35, 6.0, 0.88], [9.05, 3.1, 9.59], [3.83, 9.11, 8.5], [3.16, 5.07, 9.54], [0.15, 1.59, 8.51], [10.54, 0.61, 0.54], [9.4, 7.11, 3.11], [10.06, 6.92, 8.93], [6.7, 9.4, 9.16], [2.51, 0.66, 6.96], [0.88, 9.92, 3.92], [1.48, 3.65, 2.63], [0.79, 6.6, 3.02], [5.88, 9.66, 6.69], [4.14, 9.8, 0.86], [9.95, 4.16, 3.91], [3.6, 3.11, 5.81], [6.71, 3.72, 6.48], [6.16, 2.85, 3.96], [6.6, 0.06, 3.42], [4.28, 2.81, 10.06], [4.61, 0.19, 9.56], [10.27, 0.45, 5.83], [5.26, 1.72, 7.81], [9.45, 2.9, 6.96], [7.26, 8.9, 1.84], [10.38, 3.24, 0.64], [5.8, 5.28, 10.13], [11.03, 9.33, 8.33], [8.47, 9.98, 7.01], [7.94, 4.89, 8.43], [7.44, 7.64, 7.4], [8.05, 5.06, 0.3], [3.98, 5.44, 3.26], [6.24, 6.54, 1.47], [6.71, 2.06, 9.94], [7.7, 5.11, 3.08], [5.09, 7.87, 3.72], [3.41, 6.6, 5.41], [4.27, 7.34, 10.33], [0.8, 2.98, 6.47], [8.67, 0.72, 9.0], [8.75, 1.98, 4.39], [5.78, 3.88, 1.27], [0.01, 4.39, 8.63], [10.51, 7.61, 6.35], [10.91, 8.63, 1.44], [2.58, 2.92, 8.08], [1.52, 7.26, 7.89], [7.22, 1.18, 6.28], [9.08, 10.51, 2.98], [1.85, 3.01, 10.67], [4.44, 1.27, 1.68], [1.83, 1.64, 4.88], [4.83, 6.33, 7.93], [6.05, 5.98, 5.01], [8.58, 5.56, 5.72], [0.94, 5.27, 5.28], [4.63, 0.45, 5.44], [1.98, 0.28, 1.59]], "Si": [[10.99, 7.76, 7.91], [6.43, 5.19, 0.6], [10.66, 7.17, 1.98], [7.18, 9.2, 7.63], [2.88, 3.46, 9.55], [10.87, 3.02, 7.83], [7.61, 10.41, 2.25], [4.62, 6.42, 4.36], [5.23, 1.7, 9.47], [3.57, 10.96, 1.81], [4.49, 5.97, 9.53], [2.34, 2.32, 6.53]], "Zr": [[7.91, 3.88, 4.65], [1.0, 2.27, 1.23], [9.54, 5.18, 9.72], [10.34, 6.27, 4.94], [8.92, 1.63, 10.98], [10.77, 2.27, 4.69], [3.25, 7.6, 7.17], [6.91, 5.84, 7.02], [9.3, 4.42, 1.88], [2.34, 10.75, 4.85], [7.18, 7.27, 3.08], [8.37, 0.03, 5.13], [6.21, 2.15, 2.03], [7.76, 2.58, 8.09], [10.15, 11.03, 7.89], [4.97, 9.18, 10.23]]}}, "density": {"method": "The volume that VASP's r²SCAN+rVV10 gave after the learned potential's quench.", "known_error": "It was 4% from the measured density (root mean square) in 45 oxide glasses and dense films.", "g_per_cm3": 4.63}, "thermal_conductivity": {"method": "Calculated by the harmonic theory of Allen and Feldman, in r²SCAN+rVV10 without spin, by our plane-wave PAW DFT code. That relaxed the cell's atoms again at its volume, to 0.003 eV/Å, and found its force constants by perturbation theory, at 500 eV and Γ. They were interpolated to 4×4×4 wavevectors, with the long-ranged forces of the Born charges. A mode's diffusivity sums its couplings to the others by the heat flux, and we gave that sum's delta function a Gaussian's standard deviation of 1.3 meV, which is four spacings of the lower half of the modes. The modes have Bose–Einstein statistics, and the structure is frozen at every temperature. Anharmonicity, the long free paths of sound waves, any electrons' heat and a film's interfaces are left out.", "known_error": "It usually reads low, and it failed its check on films. For about 55 bulk oxide glasses at room temperature, it gave a median 0.8 of the measured value, and 0.65 to 1.1 for eight in ten. About a quarter of those were measured as diffusivities, which we multiplied by our own heat capacities. For 19 oxide and nitride films the median was 0.8 too, but that range was 0.5 to 1.6, and it predicted the changes between one laboratory's films no better than assuming none. In–Zn and In–Ga–Zn oxides read 0.45 to 0.75, and no oxide of Hf or Zr could be checked. Other temperatures are nearly unchecked, and the cold values can be much lower still, as Si₃N₄'s was at 100 K.", "at_300_k_w_per_m_k": 0.68, "along_x_y_and_z_at_300_k_w_per_m_k": [0.652, 0.706, 0.683], "by_temperature_w_per_m_k": {"100 K": 0.347, "150 K": 0.475, "200 K": 0.566, "250 K": 0.632, "300 K": 0.68, "400 K": 0.745, "500 K": 0.784, "600 K": 0.809}}, "dielectric_response": {"method": "Perturbation theory in r²SCAN+rVV10 by our DFT code, on a shifted 2×2×2 mesh, with the ions' part from the harmonic modes at Γ. One soft mode can dominate that part in a cell.", "known_error": "These weren't themselves checked against measurements. In 356 oxide cells both constants were a median 2% above those of a method in VASP, whose static constant erred by about 25% against measured oxides. That one was 1.6 to 1.8 times too high for five of nine films with much La or Zr, and only 0.4 to 0.6 of the four highest measured constants, those of Nb₂O₅, SrTa₂O₆, LaLuO₃ and a bismuth borate.", "electronic_dielectric_constant": 3.46, "static_dielectric_constant": 15.1, "mean_born_charges_e": {"Hf": 4.61, "O": -2.16, "Si": 3.65, "Zr": 4.71}}, "run_times": ["r²SCAN+rVV10 relaxation, perturbation theory with a field and Allen–Feldman sums in our DFT code (99 atoms): 574 s on 16 vCPUs (AMD EPYC)."]}